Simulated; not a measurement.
{"material": "amorphous SiO₂/largely crystalline HfO₂ with an oxide layer of 50% Gd and 50% Tm", "family": "dipole layers between amorphous silica and largely crystalline hafnia", "design": {"dopant": "Tm", "codopant": "Gd", "share": 50}, "added_cations_1e14_per_cm2": {"Gd": 3.63, "Tm": 3.63}, "method": "Learned potentials made this structure. NEP89 quenched the two films, and PET-MAD relaxed them, and then, with every mass set to 25 u, melted the middle of the stack at 5000 K, held it at 3200 K for 4.5 ps, cooled it to 1400 K in 9 ps and then to 100 K, and relaxed it. r²SCAN in VASP at 420 eV (PAW, Γ point, dipole correction) then relaxed it for up to 12 steps, towards 0.12 eV/Å. Atoms tagged 0 stayed where the potentials put them, and those tagged 2 moved as one body. A threshold shift is the vacuum step of a blank, which is the same stack with a layer of HfO₂, less this stack's. The learned potential is poor for open 4f shells, so it melted Y in place of Gd, and only the DFT relaxation tells the two apart. There Gd is trivalent, with its 4f electrons held in the core, so their levels are left out of the gap. The learned potential is poor for open 4f shells, so it melted Lu in place of Tm, and only the DFT relaxation tells the two apart. There Tm is trivalent, with its 4f electrons held in the core, so their levels are left out of the gap. Our DFT code has no PAW file of Eu, Gd or Yb with 4f in the core, so VASP calculated these cells. The undoped ones are our DFT code's.", "check_against_measurements": "This method missed its check: for six elements, differences between mean shifts were 0.32 V off, where 0.25 was allowed and predicting no change gives 0.44. That supports a large change's direction, and not its size. The other quantities are unchecked. Measured with Gd alone, in other stacks: about −0.35 V from a cap of unknown dose, though +0.11 V without the gate's silicon overlayer (Caraveo-Frescas et al., Applied Physics Letters, 2012). No measured shift was compared for Tm.", "limits": "There is no silicon channel, gate metal or fixed charge, and the layer was put at the interface by hand. The potentials have no explicit long-range electrostatics. PET-MAD's energies favour large dipoles more than r²SCAN's do, so it probably exaggerates differences between layers. The slab's free faces can set its gap. The melt's height is fixed by an assumed volume for each oxide, which the added thickness mostly repeats.", "note": "This is one small glass. Its step scatters from glass to glass by 0.6 to 1.2 V, depending on the layer, so only the mean of many is a prediction. A state's shares are of its weight inside VASP's PAW spheres, and another division would give other shares.", "caution": "Some of these results are doubtful; see the notes after them.", "zero_of_the_shifts": "The blank only adds HfO₂ to HfO₂, which should shift nothing, yet its vacuum step lies 0.26 ± 0.05 V from that of the stack with no layer, for an unknown cause. So the zero of these shifts is unsure by about that much, and those from the blank were mostly more negative than the measured ones.", "threshold_shift_of_all_cells_V": {"mean": -0.281, "standard_error": 0.082, "cells": 128, "mean_from_the_stack_with_no_layer": -0.016}, "r2SCAN": {"vacuum_step_hafnia_less_silica_eV": -1.4, "slab_gap_eV": 4.047, "highest_filled_state_shares": {"O": 0.95, "Si": 0.0, "Hf": 0.04, "Tm": 0.01, "Gd": 0.0}, "lowest_empty_state_shares": {"O": 0.15, "Si": 0.0, "Hf": 0.85, "Tm": 0.0, "Gd": 0.01}, "threshold_shift_V": 0.255, "largest_force_left_eV_per_angstrom": 0.151, "dopants": {"Gd": {"effective_coordination_number": 5.42, "oxygen_bond_angstrom": 2.288, "share_of_its_oxygens_on_Si": 0.58, "share_of_its_oxygens_on_Hf": 0.53}, "Tm": {"effective_coordination_number": 5.51, "oxygen_bond_angstrom": 2.22, "share_of_its_oxygens_on_Si": 0.3, "share_of_its_oxygens_on_Hf": 0.7}}, "Si_O_Si_bridges": 41, "oxygens_on_one_Si": 14, "O_O_bonds": 0}, "structure_from_the_learned_potentials": {"cell_angstrom": [10.5, 10.5, 29.0], "elements": "O O O O O O O O O Si O O Si Si O Si Si Si O O O O O O O Si O O O O O Si O O O O O O O O O O Si Si Si O Si O O O Si O O O Si Si O O Si Si Si O Si O Si Si O O Si O Si Si O Hf O O Hf Hf Hf O O Hf Hf O O O O Hf O O O O Hf Hf Hf Hf Hf O O O O Hf Hf O O O Hf O Hf O O O Hf Hf O O Hf O O Hf O Hf O O O Hf Hf O O O O O O Hf O O O O O O O O O O O Tm O Tm O O O Tm O O O O Tm O O Gd O Gd Gd Gd", "tags": "01101110110101000101001000100111001000011100110111111101000100000100111121112212122111121122111111222112222212221121222222121221111122122212111111111111111111111111", "positions_angstrom": [[2.528, 2.356, 7.869], [2.432, 8.034, 11.168], [9.912, 0.284, 10.828], [9.384, 2.866, 5.596], [4.343, 4.335, 12.498], [10.354, 6.102, 11.797], [0.045, 1.681, 15.758], [5.701, 1.542, 8.254], [4.934, 2.146, 10.931], [2.455, 8.57, 9.611], [9.777, 0.232, 5.865], [9.727, 8.126, 10.287], [1.121, 2.605, 8.643], [9.065, 1.309, 16.201], [4.651, 5.591, 5.326], [5.046, 5.304, 8.48], [5.757, 1.38, 6.641], [10.175, 9.566, 9.736], [10.267, 6.33, 7.681], [1.786, 0.008, 12.049], [6.161, 8.542, 7.983], [0.676, 4.146, 8.486], [3.138, 8.625, 13.569], [8.3, 8.687, 6.314], [2.06, 7.514, 8.467], [2.782, 2.344, 6.25], [3.945, 9.093, 9.293], [6.246, 7.569, 5.54], [6.214, 5.723, 7.448], [5.73, 10.491, 14.713], [1.287, 9.692, 9.511], [9.194, 6.705, 10.863], [2.756, 3.814, 5.562], [6.211, 10.37, 6.167], [7.43, 2.308, 10.248], [10.495, 1.789, 7.801], [9.468, 9.701, 8.32], [2.093, 6.323, 6.157], [4.251, 1.66, 6.028], [7.429, 9.385, 12.97], [1.282, 2.04, 10.154], [6.106, 8.631, 10.708], [6.706, 8.83, 6.486], [8.045, 3.649, 6.182], [2.0, 8.957, 12.517], [0.169, 2.092, 12.514], [3.29, 5.213, 6.145], [6.434, 2.773, 13.064], [8.889, 3.363, 13.846], [4.884, 6.639, 9.428], [4.865, 2.811, 12.446], [5.565, 4.021, 9.289], [8.963, 0.332, 17.571], [7.833, 7.01, 11.674], [1.117, 7.121, 7.195], [0.779, 1.115, 11.402], [1.428, 1.684, 5.601], [7.371, 4.934, 5.354], [9.78, 4.975, 8.448], [0.164, 6.734, 13.256], [6.162, 5.963, 5.843], [6.855, 2.518, 6.206], [9.676, 9.382, 6.749], [8.59, 4.231, 7.622], [10.389, 1.69, 6.169], [5.329, 8.226, 9.336], [3.717, 4.89, 7.675], [0.492, 8.458, 6.504], [6.708, 8.101, 12.146], [9.038, 5.508, 9.782], [5.936, 2.464, 9.646], [7.203, 9.873, 14.54], [3.526, 9.068, 23.674], [4.219, 1.494, 15.37], [8.736, 8.123, 17.916], [3.05, 3.021, 16.106], [1.777, 2.667, 23.244], [1.777, 7.916, 23.241], [0.227, 4.375, 18.202], [7.028, 6.627, 23.61], [5.27, 0.365, 17.997], [3.526, 5.252, 22.143], [5.277, 7.915, 23.242], [0.319, 4.718, 16.183], [4.831, 3.124, 18.679], [8.867, 5.432, 18.018], [0.131, 5.438, 19.963], [0.03, 0.002, 22.143], [10.184, 2.607, 19.014], [0.126, 7.932, 19.521], [0.024, 3.818, 23.667], [5.276, 9.382, 21.854], [1.558, 1.462, 19.518], [5.466, 1.526, 19.562], [3.52, 4.168, 17.666], [0.162, 9.064, 17.847], [7.196, 3.534, 14.937], [3.587, 8.171, 19.754], [0.028, 6.628, 23.61], [3.528, 1.378, 23.616], [1.777, 4.132, 21.852], [5.18, 6.819, 19.451], [3.511, 9.647, 18.149], [8.779, 9.386, 21.85], [1.779, 1.405, 21.662], [8.78, 6.657, 21.656], [8.777, 2.665, 23.237], [0.028, 9.07, 23.668], [8.757, 1.326, 19.551], [7.024, 3.816, 23.663], [5.274, 1.403, 21.656], [7.028, 1.376, 23.607], [8.699, 6.817, 19.531], [1.965, 6.911, 19.556], [5.277, 6.654, 21.658], [6.91, 7.9, 19.615], [5.275, 2.666, 23.237], [8.776, 4.135, 21.849], [8.782, 1.406, 21.654], [0.026, 5.251, 22.142], [1.779, 6.654, 21.658], [7.027, 10.5, 22.141], [2.042, 3.224, 18.727], [3.527, 3.819, 23.67], [5.103, 5.539, 17.877], [7.026, 5.252, 22.142], [3.527, 0.001, 22.147], [8.223, 2.665, 16.531], [7.255, 2.61, 19.349], [0.053, 8.017, 16.175], [3.474, 0.556, 19.883], [10.453, 0.221, 20.055], [1.78, 9.38, 21.85], [8.778, 7.918, 23.238], [1.595, 0.13, 18.058], [3.527, 6.627, 23.614], [0.027, 1.377, 23.614], [5.274, 4.133, 21.847], [3.517, 5.56, 20.038], [7.027, 9.068, 23.667], [7.166, 5.219, 15.88], [9.398, 6.562, 14.18], [7.001, 5.443, 19.95], [1.956, 5.608, 17.911], [3.517, 10.183, 16.14], [0.38, 3.323, 14.519], [5.023, 8.264, 17.599], [6.859, 4.285, 18.047], [5.604, 7.48, 13.137], [2.047, 8.135, 17.751], [3.956, 1.902, 13.459], [8.606, 6.852, 16.04], [8.332, 0.502, 14.916], [1.444, 5.866, 13.808], [7.211, 8.621, 15.606], [7.09, 0.133, 19.969], [1.628, 6.583, 15.977], [0.593, 8.312, 13.033], [5.678, 2.701, 15.907], [8.365, 2.008, 12.132], [3.646, 6.512, 15.277], [4.679, 8.458, 15.267], [6.912, 9.34, 17.989], [3.668, 6.248, 13.125]]}, "structure_after_r2SCAN": {"cell_angstrom": [10.5, 10.5, 29.0], "elements": "O O O O O O O O O Si O O Si Si O Si Si Si O O O O O O O Si O O O O O Si O O O O O O O O O O Si Si Si O Si O O O Si O O O Si Si O O Si Si Si O Si O Si Si O O Si O Si Si O Hf O O Hf Hf Hf O O Hf Hf O O O O Hf O O O O Hf Hf Hf Hf Hf O O O O Hf Hf O O O Hf O Hf O O O Hf Hf O O Hf O O Hf O Hf O O O Hf Hf O O O O O O Hf O O O O O O O O O O O Tm O Tm O O O Tm O O O O Tm O O Gd O Gd Gd Gd", "tags": "01101110110101000101001000100111001000011100110111111101000100000100111121112212122111121122111111222112222212221121222222121221111122122212111111111111111111111111", "positions_angstrom": [[2.528, 2.356, 7.869], [2.47, 8.025, 11.113], [9.939, 0.268, 10.808], [9.384, 2.866, 5.596], [4.322, 4.228, 12.394], [10.402, 6.066, 11.616], [0.109, 1.718, 15.549], [5.701, 1.542, 8.254], [4.901, 2.052, 10.879], [2.469, 8.59, 9.574], [9.777, 0.232, 5.865], [9.742, 8.127, 10.246], [1.121, 2.605, 8.643], [9.128, 1.335, 15.974], [4.651, 5.591, 5.326], [5.046, 5.304, 8.48], [5.757, 1.38, 6.641], [10.198, 9.562, 9.716], [10.267, 6.33, 7.681], [1.821, -0.015, 12.001], [6.161, 8.542, 7.983], [0.676, 4.146, 8.486], [3.11, 8.573, 13.525], [8.3, 8.687, 6.314], [2.06, 7.514, 8.467], [2.782, 2.344, 6.25], [3.948, 9.122, 9.242], [6.246, 7.569, 5.54], [6.214, 5.723, 7.448], [5.798, 10.499, 14.647], [1.306, 9.716, 9.474], [9.187, 6.704, 10.78], [2.756, 3.814, 5.562], [6.211, 10.37, 6.167], [7.416, 2.278, 10.227], [10.495, 1.789, 7.801], [9.468, 9.701, 8.32], [2.093, 6.323, 6.157], [4.251, 1.66, 6.028], [7.448, 9.439, 12.806], [1.312, 2.034, 10.137], [6.115, 8.669, 10.646], [6.706, 8.83, 6.486], [8.045, 3.649, 6.182], [2.007, 8.933, 12.46], [0.201, 2.064, 12.467], [3.29, 5.213, 6.145], [6.409, 2.676, 12.983], [8.875, 3.353, 13.658], [4.869, 6.648, 9.422], [4.841, 2.703, 12.397], [5.542, 4.015, 9.299], [8.994, 0.313, 17.307], [7.842, 7.015, 11.605], [1.117, 7.121, 7.195], [0.818, 1.094, 11.368], [1.428, 1.684, 5.601], [7.371, 4.934, 5.354], [9.78, 4.975, 8.448], [0.192, 6.681, 13.08], [6.162, 5.963, 5.843], [6.855, 2.518, 6.206], [9.676, 9.382, 6.749], [8.59, 4.231, 7.622], [10.389, 1.69, 6.169], [5.316, 8.236, 9.312], [3.717, 4.89, 7.675], [0.492, 8.458, 6.504], [6.731, 8.118, 12.052], [8.956, 5.517, 9.718], [5.924, 2.449, 9.636], [7.255, 9.882, 14.392], [3.491, 8.996, 23.378], [4.304, 1.457, 15.375], [8.753, 8.093, 17.7], [3.148, 2.978, 16.082], [1.742, 2.596, 22.948], [1.743, 7.845, 22.946], [0.195, 4.329, 17.966], [6.994, 6.556, 23.315], [5.209, 0.409, 17.686], [3.491, 5.181, 21.848], [5.242, 7.844, 22.947], [0.271, 4.763, 15.975], [4.806, 3.152, 18.601], [8.842, 5.395, 17.768], [0.063, 5.373, 19.708], [-0.004, -0.069, 21.847], [10.154, 2.547, 18.752], [0.122, 7.874, 19.272], [-0.01, 3.746, 23.372], [5.241, 9.311, 21.559], [1.516, 1.422, 19.254], [5.445, 1.493, 19.298], [3.504, 4.197, 17.605], [0.149, 9.04, 17.618], [7.191, 3.522, 14.747], [3.559, 8.119, 19.532], [-0.007, 6.557, 23.314], [3.493, 1.306, 23.321], [1.743, 4.06, 21.556], [5.172, 6.801, 19.195], [3.471, 9.62, 17.927], [8.744, 9.315, 21.555], [1.744, 1.334, 21.366], [8.745, 6.586, 21.36], [8.742, 2.594, 22.941], [-0.007, 8.998, 23.372], [8.738, 1.281, 19.28], [6.989, 3.744, 23.368], [5.239, 1.332, 21.36], [6.993, 1.305, 23.312], [8.683, 6.759, 19.273], [1.944, 6.892, 19.306], [5.242, 6.583, 21.363], [6.903, 7.849, 19.351], [5.24, 2.595, 22.942], [8.742, 4.063, 21.553], [8.748, 1.335, 21.359], [-0.008, 5.18, 21.846], [1.745, 6.582, 21.363], [6.992, 10.428, 21.846], [1.978, 3.212, 18.56], [3.492, 3.747, 23.374], [5.088, 5.533, 17.631], [6.991, 5.18, 21.846], [3.492, -0.071, 21.852], [8.302, 2.696, 16.312], [7.231, 2.525, 19.045], [0.058, 8.019, 15.944], [3.446, 0.497, 19.618], [10.421, 0.155, 19.768], [1.745, 9.309, 21.554], [8.744, 7.847, 22.943], [1.575, 0.101, 17.804], [3.492, 6.555, 23.318], [-0.008, 1.305, 23.318], [5.24, 4.061, 21.552], [3.489, 5.49, 19.736], [6.993, 8.996, 23.372], [7.148, 5.221, 15.638], [9.413, 6.485, 13.972], [6.979, 5.393, 19.687], [1.895, 5.588, 17.697], [3.501, 10.131, 15.951], [0.374, 3.384, 14.295], [5.004, 8.244, 17.426], [6.824, 4.217, 17.771], [5.635, 7.486, 13.04], [2.04, 8.116, 17.523], [3.966, 1.83, 13.462], [8.653, 6.779, 15.85], [8.389, 0.54, 14.674], [1.465, 5.801, 13.618], [7.301, 8.595, 15.401], [7.061, 0.085, 19.694], [1.65, 6.58, 15.772], [0.59, 8.269, 12.908], [5.778, 2.702, 15.863], [8.35, 1.815, 12.096], [3.667, 6.422, 15.08], [4.711, 8.39, 15.11], [6.911, 9.33, 17.732], [3.702, 6.187, 12.921]]}, "notes_on_the_results": {"known_limit": "Where our DFT code holds a lanthanide's 4f shell in the core, it uses pslibrary's PAW files with an added f projector. That projector was set by agreement with VASP, so a repeat in VASP isn't wholly independent. "}, "run_times": ["melt and quench of 2 cells with the learned potential PET-MAD, 64 runs (164 atoms): 3,252 to 5,712 s each on 4 vCPUs (AMD EPYC, Intel Xeon).", "r²SCAN relaxation in VASP, 128 runs (164 atoms): 1,380 to 11,804 s each on 16 vCPUs (AMD EPYC, Intel Xeon).", "HSE06 single point in VASP, 4 runs (164 atoms): 1,364 to 2,276 s each on 16 vCPUs (AMD EPYC)."]}